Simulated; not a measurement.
{"property": "binding of a point defect to a dislocation", "host": "GaSb", "host_structure": "zinc-blende", "dislocation": "90° Shockley partial", "burgers_vector": "1/6⟨112⟩, 2.50 Å long", "line": "⟨110⟩", "glide_plane": "{111}", "core": "Sb core", "form": "glide set, with the double-period reconstruction", "defect": "Mg in place of Ga", "series": ["Substitutes for Ga, and its vacancy, at the 90° Shockley partial (Sb core; double period) in GaSb, by defect", "Mg in place of Ga at the dislocations of GaSb, by dislocation"], "definition": "The defect's energy in the perfect crystal less that at its best place found at the core, each over the same cell without it, so that a positive value means attraction. The defect is defined by the atoms added and removed, and may take any shape. The main value has the Fermi level at the middle of each method's own gap, and on each side the charge that HSE06 makes stable there, among those found. The cores' own bands keep their filling.", "cell": "A periodic cell of 576 atoms, 17.3 Å long along the line, has two straight dislocations of opposite sign, joined by a ribbon of intrinsic stacking fault. Each lies 21 Å from the nearest other, and the cell was strained to cancel its mean stress, except along the line. The two cores are chemically unlike, and can carry opposite charges, which shifts each one's electrostatic potential. One dislocation takes the defect.", "method": "Plane-wave PAW DFT in our DFT code, at 0 K, with no vibrations or spin–orbit coupling. Every run has a cutoff of 330 eV (the middle of its fade, and below the program's default for many elements), with our DFT code's larger frozen core for Sb, and Gaussian smearing of 0.01 eV. r²SCAN relaxed the structures, at its own lattice. The values in HSE06 and a dielectric-dependent r²SCAN hybrid (6.4% exact exchange, which is 1/ε∞ in r²SCAN) are single points on those. Each supercell's energy follows our DFT code's search for lower electronic states, magnetic ones included. The reference is a perfect supercell of 576 atoms with the same length along the line. Forces are under 0.02 eV/Å, at the k-point (¼, ¼, ¼). Charged cells have Kumagai and Oba's correction, with r²SCAN's static permittivity (a mean of 16.8), and the two cells are aligned by the potential at the atoms farthest from the cores. A charge counts only where our own test finds its carriers bound to the defect, and not spread through the cell or along a core. A carrier that only a hybrid's own relaxation would trap is missed.", "search": "At the core the learned potential PET-MAD made 65 relaxations, from unlike sites and from random leaps. At each charge of the main search another learned potential relaxed 45 starts. DFT relaxed 14 structures: the lowest of those and some sites picked for their strain or bonding, and at other charges its own lowest and some with a bond opened. The perfect crystal was searched likewise, with 4 in DFT.", "known_errors": "This kind of calculation missed its small check against measurements. In Si, r²SCAN binds neutral O 44% and neutral B 90% more strongly than measured, and neutral Au 53% more weakly, though measurements average over sites. A weaker check of sites, mostly against images of nitride alloys, passed with 9 of 10: in eight cases in GaN, AlN and diamond (four from one experiment) r²SCAN puts the solute on the observed side of the core, as its size alone would, and in GaN it picks the dislocation that gathers more Al, but not the one that gathers more Mg. Binding energies in other hosts, and the charge levels, are unchecked. In 15 repeats, a cell with 1.8 times the atoms changed r²SCAN's binding by 0.025 eV (3%) on average, and by up to 0.08 eV (20%) for a charged dopant in GaAs. In 5, a longer line changed it by 0.016 eV (1%) on average. In 29 random cases, two searches from different seeds, one twice as wide and neither with exchanges of atoms, gave main values within 0.05 eV in 25. For a vacancy and an interstitial in SiC they differed by 0.6 and 0.7 eV (19 and 66%). In 6 cases the energy at some charge differed by over 0.1 eV, so the other charges and the levels are less sure. On 67 bindings in 14 semiconductors, r²SCAN in VASP differed by 0.024 eV (2%) on average, and at most by 0.18 eV (43%), for Cu in InP. That leaves out five in which VASP ended in another spin state, and those in which it gave no value. In 58 tests of r²SCAN, PBEsol and RPBE on small cells, these settings gave forces within 0.5% of those at 600 eV with the default cores.", "doubts": ["A charged defect's binding here includes the electrostatic potential of a charged line, which depends on the distance to the other core, and in a real crystal on its screening.", "Some of these results are doubtful; see the notes after them."], "charge": {"at_the_core": -1, "in_the_perfect_crystal": -1}, "binding_energy_eV": {"r²SCAN": 0.62, "HSE06": 0.64, "dielectric-dependent r²SCAN hybrid": 0.65}, "agreement": "All find attraction. They span 0.03 eV, or 5% of their mean size.", "by_charge": {"+1": {"r²SCAN at the core": "leaves holes in a band", "r²SCAN in the perfect crystal": "leaves holes in a band"}, "0": {"r²SCAN at the core": "leaves holes in a band", "r²SCAN in the perfect crystal": "leaves holes in a band"}, "−1": {"r²SCAN at the core": "4 Sb at 2.77–2.84 Å, 0.0 μB", "r²SCAN in the perfect crystal": "4 Sb at 2.74 Å, 0.0 μB", "binding_eV": {"r²SCAN": 0.62, "HSE06": 0.64}}}, "charge_levels": {"about": "Transitions between the charges that count, in eV above the perfect crystal's valence edge, so with no shallow, hydrogen-like ones. HSE06 has only the charges that r²SCAN makes stable in or near its gap, at the core or in the crystal. The core's are given only within the window in which the clean core stays neutral, as judged by the clean array's bands and by opening a bond to trap two carriers. Here it's narrowed by a deeper trap, which separate runs found by relaxing a guest's charged form without the guest.", "r²SCAN": {"crystal's_gap": 0.42, "in_the_perfect_crystal": "none found", "window": [0.07, 0.2], "at_the_core": "none found", "binding_eV_with_the_Fermi_level_at_the_window's_ends": [0.62, 0.62]}, "HSE06": {"crystal's_gap": 0.78, "in_the_perfect_crystal": "none found", "window": [0.1, 0.42], "at_the_core": "none found", "binding_eV_with_the_Fermi_level_at_the_window's_ends": [0.64, 0.64]}}, "by_place": {"about": "r²SCAN's binding at each unlike place that it relaxed, with the charge −1 there and in the perfect crystal.", "columns": ["x from the core's middle (Å)", "y", "the clean site's volume (% over the crystal's)", "nearest atoms", "binding (eV)"], "rows": [[2.8, 3.6, 6.3, "4 Sb at 2.77–2.84 Å", 0.62], [-0.5, 0.3, 2.0, "4 Sb at 2.76–2.80 Å", 0.59], [1.1, 0.4, 2.3, "4 Sb at 2.76–2.79 Å", 0.57], [-4.0, 0.3, 5.0, "4 Sb at 2.72–2.83 Å", 0.56], [11.6, 10.9, 0.1, "4 Sb at 2.74 Å", 0.01, "between the dislocations"], [-2.2, -7.1, -3.6, "4 Sb at 2.70–2.71 Å", -0.11]]}, "structures_in_r²SCAN": {"about": "Of the main states. Atoms are given in Å from the guest, with z along the line, and at the core y normal to {111}. The crystal's nearest neighbours are 2.66 Å apart. A Löwdin charge depends on its basis, and suits only a comparison of the two places.", "clean_core": {"period_ang": 8.67, "in_8.67_ang_of_line": {"rings_of_3_4_5_or_7_atoms": {"5": 4, "7": 8}, "atoms_without_their_four_usual_neighbours": {"Sb bonded to 3 Ga and 1 Sb": 4}}, "shortest_and_longest_bonds_ang": {"Ga–Sb": [2.6, 2.78], "Sb–Sb": [2.91, 2.91]}, "least_and_greatest_bond_angle_deg": [95, 134]}, "at_the_core": {"ang_from_the_core's_middle": 4.5, "side": "away from the extra half-plane (stretched)", "clean_site's_Voronoi_volume_percent_over_the_crystal's": 6.3, "clean_site's_neighbours": {"Sb": 4}, "electron's_potential_energy_at_the_clean_site_over_the_far_atoms'_eV": -0.3, "nearest_atoms": "4 Sb at 2.77–2.84 Å", "ang_off_its_site": 0.1, "host_atoms_that_moved_over_0.3_bonds": 0, "Lowdin_charge_e": 1.33, "moment_added_to_the_cell_muB": 0.0, "charge_correction_eV": 0.04, "atoms": ["Mg 0.00 0.00 0.00", "Sb 1.51 -0.72 2.21", "Sb 1.56 -0.78 -2.18", "Sb 0.02 2.82 0.01", "Sb -2.71 -0.86 0.16", "Ga 0.23 0.16 -4.29", "Ga 1.83 -3.33 2.10", "Ga -3.83 0.09 -2.06", "Ga 0.22 0.16 4.38", "Ga -1.22 3.76 -2.13", "Ga -1.21 3.74 2.17", "Ga -3.86 0.08 2.32", "Sb 0.79 -4.43 -0.23", "Ga 2.53 3.74 0.01", "Ga 3.99 0.18 2.19", "Ga 4.00 0.20 -2.19", "Ga 2.07 -3.37 -2.31"]}, "in_the_perfect_crystal": {"nearest_atoms": "4 Sb at 2.74 Å", "ang_off_its_site": 0.01, "host_atoms_that_moved_over_0.3_bonds": 0, "Lowdin_charge_e": 1.35, "moment_added_to_the_cell_muB": 0.0, "charge_correction_eV": 0.04, "atoms": ["Mg 0.00 0.00 0.00", "Sb 1.30 -0.92 -2.23", "Sb 1.30 -0.92 2.23", "Sb -2.58 -0.92 0.00", "Sb 0.01 2.74 0.00", "Ga 0.03 -0.02 -4.35", "Ga 0.04 -0.02 4.35", "Ga -3.78 -0.02 -2.16", "Ga -3.78 -0.02 2.16", "Ga -1.24 3.58 -2.16", "Ga -1.24 3.58 2.16", "Ga -2.54 -3.54 0.00", "Ga 2.49 3.58 0.00", "Ga 1.28 -3.54 2.20", "Ga 1.28 -3.54 -2.20", "Ga 3.77 -0.02 -2.20", "Ga 3.77 -0.02 2.20"]}}, "notes_on_the_results": {"doubts": ["In r²SCAN the clean cell would itself take up charge at that Fermi level, so the neutral line isn't the true reference there.", "Our DFT code warned of gap_may_close in HSE06 and the dielectric-dependent r²SCAN hybrid."]}, "run_times": ["r²SCAN relaxation of the host alone in the dipole's cell, with a search for lower electronic states, in our DFT code (576 atoms): 64 s on one H100.", "a search of a defect's sites and shapes, with the learned potential PET-MAD, 2 runs (576 atoms): 170 to 288 s each on 16 vCPUs (AMD EPYC).", "r²SCAN relaxation of the defect in the dipole's cell, with a search for lower electronic states, in our DFT code (576 atoms): 1,309 s on 60 vCPUs (AMD EPYC).", "r²SCAN relaxation of the defect in the dipole's cell, with a search for lower electronic states, in our DFT code, 13 runs (576 atoms): 61 to 127 s each on one H100.", "relaxations with a learned potential, and not DFT, 6 runs (576 atoms): 3 to 6 s each on one shared H100.", "HSE06 single point of the defect in the dipole's cell, with a search for lower electronic states, in our DFT code (576 atoms): 147 s on one H100.", "HSE06 single point of the host alone in the dipole's cell, with a search for lower electronic states, in our DFT code (576 atoms): 132 s on one H100.", "r²SCAN relaxation of carriers that the clean core traps, in the dipole's cell, with a search for lower electronic states, in our DFT code, 2 runs (576 atoms): 67 to 74 s each on one H100.", "HSE06 single point of carriers that the clean core traps, in the dipole's cell, with a search for lower electronic states, in our DFT code (576 atoms): 142 s on one H100.", "dielectric-dependent r²SCAN hybrid single point of the defect in the dipole's cell, with a search for lower electronic states, in our DFT code (576 atoms): 175 s on one H100.", "dielectric-dependent r²SCAN hybrid single point of the host alone in the dipole's cell, with a search for lower electronic states, in our DFT code (576 atoms): 180 s on one H100.", "r²SCAN relaxation of the host alone in the perfect supercell, with a search for lower electronic states, in our DFT code (576 atoms): 57 s on one H100.", "r²SCAN relaxation of the defect in the perfect supercell, with a search for lower electronic states, in our DFT code, 3 runs (576 atoms): 59 to 67 s each on one H100.", "r²SCAN relaxation of the defect in the perfect supercell, with a search for lower electronic states, in our DFT code (576 atoms): 1,587 s on 60 vCPUs (AMD EPYC).", "HSE06 single point of the defect in the perfect supercell, with a search for lower electronic states, in our DFT code (576 atoms): 157 s on one H100.", "HSE06 single point of the host alone in the perfect supercell, with a search for lower electronic states, in our DFT code (576 atoms): 136 s on one H100.", "dielectric-dependent r²SCAN hybrid single point of the defect in the perfect supercell, with a search for lower electronic states, in our DFT code (576 atoms): 176 s on one H100.", "dielectric-dependent r²SCAN hybrid single point of the host alone in the perfect supercell, with a search for lower electronic states, in our DFT code (576 atoms): 161 s on one H100."]}